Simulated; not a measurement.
{"formula": "Cs3OCl", "space_group": "Pnma", "property": "electronic permittivity and Born charges", "method": {"name": "HSE06 perturbation theory, with the ions held, on the structure from r²SCAN+rVV10", "program": "dft", "known_error": "In our tests of HSE06 on 19 crystals without moments, the electronic permittivity was typically 2% from the measured one, and at worst 35% too low."}, "notes": ["The indices and the reflectance, at normal incidence, hold well below the gap and above the vibrations, and the polarisability is by Clausius and Mossotti's relation. A single permittivity is a mean over directions, and the single index and the reflectance follow from the mean electronic permittivity. The principal indices are listed lowest first, and the birefringence is their spread.", "Tensors have x along a and y in the plane of a and b, and a Born tensor is that of the atom at its site's listed position, with a row for each direction of the field. An element's sites are numbered in the structure's order.", "The structure's stability wasn't tested in HSE06.", "The remaining notes are on the crystal's structure and ground state.", "The gap in r²SCAN+rVV10 is typically 20 to 30% too narrow, by our tests."], "caution": "The crystal's structure or ground state is in some doubt; see the notes after the results.", "values": {"electronic_permittivity": 3.0, "refractive_index": 1.73, "principal_refractive_indices": [1.725, 1.726, 1.746], "birefringence": 0.021, "reflectance_below_the_gap": 0.072, "electronic_polarisability_Å3_per_formula_unit": 15.9, "electronic_permittivity_tensor": [[2.98, 0, 0], [0, 2.98, 0], [0, 0, 3.05]], "born_charges_e": [{"site": "Cs1", "mean": 1.25, "tensor": [[1.25, 0, -0.1], [0, 1.28, 0], [-0.12, 0, 1.22]]}, {"site": "Cs2", "mean": 1.3, "tensor": [[1.2, 0, -0.24], [0, 1.6, 0], [-0.21, 0, 1.11]]}, {"site": "Cs3", "mean": 1.29, "tensor": [[1.25, 0, -0.24], [0, 0.99, 0], [-0.23, 0, 1.63]]}, {"site": "O", "mean": -2.51, "tensor": [[-2.29, 0, 0.27], [0, -2.66, 0], [0.27, 0, -2.58]]}, {"site": "Cl", "mean": -1.33, "tensor": [[-1.4, 0, -0.03], [0, -1.21, 0], [0.08, 0, -1.38]]}]}, "structure": {"cell": {"a": 9.389, "b": 4.379, "c": 16.178}, "sites": [["Cs", "4c", 0.0301, 0.25, 0.1006], ["Cs", "4c", 0.1714, 0.25, 0.5007], ["Cs", "4c", 0.2875, 0.25, 0.7894], ["O", "4c", 0.1639, 0.25, 0.9377], ["Cl", "4c", 0.4237, 0.25, 0.1708]], "relaxed_in": "r²SCAN+rVV10", "starting_structure": "a measured one from the Crystallography Open Database"}, "ground_state": {"method": "r²SCAN+rVV10", "program": "dft", "energy_above_hull_meV_per_atom": 0, "magnetic_order": "none"}, "notes_on_the_results": {"notes": ["The remaining notes are on the crystal's structure and ground state.", "Learned potentials relaxed some other structures of this formula and put them higher, and DFT didn't calculate them, so one may still be lower."]}, "run_times": {"this_property": ["HSE06 single point (20 atoms, 8 k-points): 11 s on 16 vCPUs (AMD EPYC).", "HSE06 DFPT permittivity and Born charges with their ground state (20 atoms, 8 k-points): 12 min on 32 vCPUs (Intel Xeon).", "Together these used 6.3 vCPU-hours."]}}